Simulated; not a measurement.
{"formula": "Ba3PN", "space_group": "P6_3/mmc", "property": "phonon spectrum", "method": {"name": "harmonic phonons by finite displacements in r²SCAN+rVV10", "program": "Our DFT code for the forces and phonopy 4.13 for the interpolation, with our own scripts for the force constants and sums", "known_error": "In our tests of r²SCAN, 11 of 136 crystals with a measured structure had an imaginary mode, and in 7 crystals whose lowest mode was at 20i to 73i cm⁻¹, VASP's lay within 9 cm⁻¹ of it."}, "notes": ["The force constants are from frozen waves at 4 distinct wavevectors, on a superlattice that is at least 12 Å across.", "The LO–TO splitting is from Born charges and ε∞ found by perturbation theory in our DFT code with r²SCAN.", "The zone's boundary is listed only where a wave doubles the cell.", "The dispersion's lines are in the reciprocal axes of the conventional cell, and run from Γ up to the wave that doubles the primitive cell. A point with * is interpolated, which is least sure for the lowest branches, and can make a real mode imaginary. At ζ = 0 the longitudinal modes have their shift for that direction.", "A negative frequency is an imaginary one."], "caution": "Some of these results are doubtful; see the notes after them.", "values": {"has_imaginary_modes": true, "most_imaginary_frequency_cm-1": -32, "most_imaginary_at": "Γ", "highest_frequency_cm-1": 481, "optical_frequencies_at_gamma_cm-1": [-32, 24, 46, 46, 63, 63, 77, 85, 85, 89, 89, 101, 101, 105, 105, 108, 137, 137, 143, 146, 175, 224, 244, 244, 361, 361, 481], "frequencies_at_zone_boundary_cm-1": {"M": [-23, 20, 21, 42, 55, 66, 68, 71, 84, 87, 88, 92, 99, 102, 104, 114, 119, 123, 125, 127, 133, 139, 163, 187, 221, 246, 246, 355, 414, 468], "A": [-10, -10, 26, 26, 26, 26, 66, 66, 66, 66, 73, 73, 103, 103, 103, 103, 122, 122, 122, 122, 131, 131, 162, 162, 314, 314, 314, 314, 433, 433], "L": [22, 22, 44, 44, 49, 49, 74, 74, 75, 75, 89, 89, 98, 98, 106, 106, 119, 119, 125, 125, 146, 146, 150, 150, 309, 309, 322, 322, 404, 404]}, "dispersion_cm-1": {"(ζ, 0, 0)": {"ζ = 0": [-32, 0, 0, 0, 24, 46, 46, 63, 63, 77, 85, 85, 89, 101, 101, 104, 105, 108, 137, 137, 143, 146, 175, 175, 224, 244, 244, 361, 422, 481], "ζ = 1/4*": [-19, -18, 18, 44, 44, 48, 52, 67, 75, 84, 86, 91, 96, 100, 103, 106, 108, 112, 133, 136, 141, 142, 168, 182, 223, 245, 245, 358, 418, 474], "ζ = 1/2": [-23, 20, 21, 42, 55, 66, 68, 71, 84, 87, 88, 92, 99, 102, 104, 114, 119, 123, 125, 127, 133, 139, 163, 187, 221, 246, 246, 355, 414, 468]}, "(ζ, ζ, 0)": {"ζ = 0": [-32, 0, 0, 0, 24, 46, 46, 63, 63, 77, 85, 85, 89, 101, 101, 104, 105, 108, 137, 137, 143, 146, 175, 175, 224, 244, 244, 361, 422, 481], "ζ = 1/3*": [-24, 31, 49, 49, 49, 49, 61, 81, 81, 84, 84, 95, 95, 112, 114, 114, 127, 127, 127, 131, 131, 131, 155, 179, 221, 246, 246, 386, 386, 465], "ζ = 1/2": [-23, 20, 21, 42, 55, 66, 68, 71, 84, 87, 88, 92, 99, 102, 104, 114, 119, 123, 125, 127, 133, 139, 163, 187, 221, 246, 246, 355, 414, 468]}, "(0, 0, ζ)": {"ζ = 0": [-32, 0, 0, 0, 24, 46, 46, 63, 63, 85, 85, 89, 89, 101, 101, 105, 105, 108, 130, 137, 137, 143, 146, 175, 244, 244, 361, 361, 372, 481], "ζ = 1/4*": [-27, -10, -10, 20, 46, 51, 51, 54, 54, 79, 79, 95, 96, 96, 103, 103, 111, 111, 127, 130, 130, 139, 153, 171, 269, 269, 348, 348, 392, 469], "ζ = 1/2": [-10, -10, 26, 26, 26, 26, 66, 66, 66, 66, 73, 73, 103, 103, 103, 103, 122, 122, 122, 122, 131, 131, 162, 162, 314, 314, 314, 314, 433, 433]}}, "density_of_states": {"bin_width_cm-1": 25, "percent_of_modes": [5, 10, 12, 16, 16, 13, 5, 0, 0, 2, 2, 2, 2, 3, 2, 2, 2, 1, 2, 0], "percent_imaginary": 1.9}, "mean_frequency_cm-1": null, "zero_point_energy_meV_per_atom": null, "vibrational_entropy_J_per_K_mol_atoms": null, "isochoric_heat_capacity_J_per_K_mol_atoms": null}, "structure": {"cell": {"a": 7.184, "c": 6.465}, "sites": [["Ba", "6h", 0.8336, 0.6672, 0.25], ["P", "2c", "1/3", "2/3", 0.25], ["N", "2a", 0, 0, 0]], "relaxed_in": "r²SCAN+rVV10", "starting_structure": "a calculated one from the Alexandria database"}, "ground_state": {"method": "r²SCAN+rVV10", "program": "our DFT code", "energy_above_hull_meV_per_atom": 14, "magnetic_order": "none"}, "notes_on_the_results": {"notes": ["There are imaginary modes at 3 of the 4 wavevectors that were calculated. The lowest calculated mode is 32i cm⁻¹ at Γ. It has 100% of its kinetic energy on Ba, and moves the atoms mostly perpendicular to c. Ba moves furthest. So the crystal would distort at 0 K, unless zero-point motion prevents it. Heat can make such a structure stable, which harmonic phonons can't show.", "The optical frequencies at Γ are without the shift of the longitudinal modes, which takes none above the highest.", "The sums over the modes don't count as values, since they need every mode to be real. With every imaginary mode, which is 1.9% of all, taken as a real one of the same size, the sums over the zone give a mean frequency of 140 cm⁻¹, a zero-point energy of 26.1 meV per atom, and at 298 K an entropy of 43.1 and a heat capacity of 23.6 J/(K·mol of atoms). The lowest gap in the spectrum runs from 187 to 221 cm⁻¹.", "The remaining notes are on the crystal's structure and ground state.", "The crystal lies 14 meV per atom above another structure of this formula, one from our own calculations in space group P2_1/c.", "At its size, the gap in r²SCAN+rVV10 is typically 20 to 40% too narrow, by our tests, and can be under half the real one."]}, "run_times": {"this_property": ["Our DFT code, r²SCAN+rVV10 single point (10 atoms, 6×6×6 k-mesh): 13 s on 4 vCPUs (AMD EPYC).", "Our DFT code, r²SCAN+rVV10 single point, 21 runs: from 16 s (10 atoms, 6×6×6 k-mesh) to 71 s (20 atoms, 108 k-points) on 16 vCPUs (AMD EPYC), summing to 12 min.", "Our DFT code, r²SCAN DFPT permittivity and Born charges with their ground state (10 atoms, 5×5×5 k-mesh, further k-points of its own for the field's response): 38 s on 16 vCPUs (AMD EPYC).", "phonopy, phonon spectrum and thermal properties from given force constants (10 atoms): 2 s on 4 vCPUs (AMD EPYC).", "phonopy, phonon density of states from given force constants (10 atoms): 2 s on 4 vCPUs (AMD EPYC).", "phonopy, phonon dispersion from given force constants (10 atoms): 1 s on 4 vCPUs (AMD EPYC).", "Together these used 3.5 vCPU-hours."]}}